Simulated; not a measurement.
{"formula": "Sc5Si2Te2", "space_group": "Cmce", "property": "plasma frequency and Fermi velocity", "method": {"name": "r²SCAN", "program": "The DFT code and BoltzTraP2 26.3.1", "known_error": "In our tests on 28 metals, its plasma frequencies missed the measured ones by 13% in the median and were mostly too high, most of all in the magnets Fe and FeSn, at 1.7 and 2.6 times the measured."}, "notes": ["BoltzTraP2 interpolated the bands from 654 irreducible k-points. The sums over the Fermi surface are at 300 K, without spin–orbit coupling. The plasma frequency is Drude's, unscreened. All electrons are taken to have one mean free path λ, which isn't calculated. Correlations that make electrons heavier are left out.", "These are the figures of the magnetic order that is given, and can change much with that order.", "The remaining notes are on the crystal's structure and ground state.", "r²SCAN can give a metal moments that are too large, or that the real one lacks, and can choose the wrong order."], "structure": {"cell": {"a": 14.37, "b": 7.334, "c": 7.324}, "sites": [["Sc", "4a", 0, 0, 0], ["Sc", "16g", 0.1217, 0.1647, 0.3331], ["Si", "8f", 0, 0.1297, 0.6278], ["Te", "8d", 0.2063, 0, 0]], "relaxed_in": "r²SCAN", "starting_structure": "a calculated one from the Alexandria database"}, "values": {"plasma_frequency_eV": 1.96, "rms_fermi_velocity_1e5_m_per_s": 2.31, "resistivity_times_mean_free_path_1e-16_ohm_m2": 31.8, "lowest_plasma_frequency_eV": 1.69, "highest_plasma_frequency_eV": 2.17, "resistivity_times_mean_free_path_along_best_axis_1e-16_ohm_m2": 27.0, "resistivity_times_mean_free_path_along_worst_axis_1e-16_ohm_m2": 41.2, "spin_polarisation_of_current_percent": 12}, "ground_state": {"method": "r²SCAN", "program": "dft", "energy_above_hull_meV_per_atom": 1, "magnetic_order": "ferromagnetic"}, "notes_on_the_results": {"notes": ["The plasma frequency is 2.17 eV along b, 2.01 along c and 1.69 along a, with a root mean square of 1.96.", "The resistivity times λ is 27.0 × 10⁻¹⁶ Ω m² along b, 30.3 along c and 41.2 along a, with a harmonic mean of 31.8.", "The mean plasma frequency is 1.47 eV for the majority spin and 1.30 eV for the minority spin, which add in squares. In these sums the two spins have 0.28 and 0.31 states per eV and atom, with root-mean-square velocities of 2.51 and 2.11 × 10⁵ m/s. With one relaxation time, the current's spin polarisation is 12%, in favour of the majority spin."]}, "run_times": {"this_property": ["r²SCAN single point with band energies, 7 runs (18 atoms, 256 k-points, spin-polarised): from 48 s (bands at 42 k-points) to 2.3 min (bands at 654 k-points) on 16 vCPUs, summing to 11 min.", "BoltzTraP2, band interpolation and Boltzmann transport, 4 runs (18 atoms): from 5 s (19 bands, 42 irreducible k-points) to 6 s (21 bands, 654 irreducible k-points) on 4 vCPUs (AMD EPYC), summing to 21 s.", "Together these used 2.9 vCPU-hours."]}}